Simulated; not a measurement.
{"material": "amorphous Si₀.₇Ba₀.₃O₁.₀₃N₀.₄₄ on monolayer MoSe₂", "family": "amorphous insulators on monolayer channels", "design": {"channel": "MoSe2", "host": "Si", "guest": "Ba", "share": 0.3, "nitrogen": 0.3}, "what": "one periodic stack of amorphous Si₀.₇Ba₀.₃O₁.₀₃N₀.₄₄ and monolayer MoSe₂, with two interfaces", "formula": "Ba16Mo12H8N24O58Se24Si37", "method": "A stack is periodic, with one perfect trigonal prismatic sheet of 12 formula units between the two faces of a film of the insulator. The film was melted and quenched alone by the learned potential PET-MAD, with every mass set to 25 u, and four hydrogens on each face, which extra anions balance (two H₂O in an oxide). Restraints kept it within 21 Å, the anions apart, and each hydrogen on an anion near its face. That potential, with D3's dispersion, laid the sheet on the film and set the stack's height. Then r²SCAN+rVV10 relaxed its atoms for up to about eight steps at Γ, and r²SCAN at one other k-point lined up the sheet and the film's middle by the potentials at their atoms. The insulator's edges are medians over 6 cells of the glass alone, which PET-MAD quenched and r²SCAN relaxed. They are from PBE0 with 1/ε∞ of exact exchange, in one snapshot of PET-MAD's zero-point and 300 K vibrations. The sheet is cut from the 2H crystal, as r²SCAN+rVV10 relaxes that. Its edges are the free sheet's in HSE06, each moved as spin–orbit coupling moves r²SCAN's. The code is our DFT code, but for the crystal, the spin–orbit shifts and the glass's ε∞, which are VASP's.", "check_against_measurements": {"summary": "This method failed its check, against 20 barriers for holes by photoemission on MoS₂ and WS₂ of one or more layers. A change of insulator was 1.31 eV off (root mean square), where 0.5 was allowed and predicting no change gives 1.28. The values were 1.0 eV off, and the worst, one each of TiO₂ and ZnO, 2.5 eV. Three changes of channel on silica were 0.95 eV off, against 0.57. Six conduction edges by internal photoemission were from 0.4 eV too low to 1.4 eV too high. These figures are from before hydrogen was tethered to the anions in the melt. The channel's gap, which the barrier for electrons subtracts, is unchecked, as are the density, the permittivity and the bonds.", "properties": {}}, "caveats": ["The barriers rest on the dipoles of the film's faces, which the potential and the assumed amount of hydrogen set, and the standard errors leave that out. The potential feels no long-range field, and nothing keeps a film unpolarised. So a stack's barriers are for the film's middle, between faces whose own can differ by 2 eV. An insulator that is grown on a sheet may meet it quite differently, and its screening of the sheet's gap isn't included.", "A stack has a gap if r²SCAN gives it over 0.3 eV at its one k-point. The others are averaged in, and the mean is unsound if they are the majority.", "By our own rule, a cell is partly crystallised if its cations' strongest Bragg peak is over half a perfect crystal's. Glassy ones have 0.15 to 0.4 of it, and some lie between.", "The hybrid's gaps of these glasses can miss those of real films by about 2 eV either way. Silica's is 9.9 eV against a measured 8.9 (Afanas'ev and Stesmans, 2000).", "The quick quench leaves defects in some films, such as molecules of water, or silicon with under four anions."], "this_stack": {"electron_barrier_ev": 1.459, "hole_barrier_ev": 2.259, "r2scan_gap_at_one_k_point_ev": 0.031}, "mean_of_all_stacks": {"electron_barrier_ev": 2.381, "hole_barrier_ev": 1.336, "percent_with_a_gap": 68.75}, "partly_crystallised": false, "strongest_bragg_peak_of_the_cations": 0.175, "closest_pair_across_without_hydrogen": {"atoms": "Se–O", "angstrom": 3.15}, "hydrogens_on_no_anion": 0, "oxygens_with_two_or_more_hydrogens": 0, "silicons_with_under_four_anions": 4, "quench_ps": 15.0, "structure_from_learned_potential": {"lattice_angstrom": [[11.46, 0.0, 0.0], [-5.73, 9.924, 0.0], [0.0, 0.0, 28.031]], "sites_fractional": [["Mo", 0.1581, 0.6614, 0.0673], ["Se", 0.8258, 0.3302, 0.0069], ["Se", 0.8271, 0.3296, 0.1255], ["Mo", 0.3255, 0.9963, 0.0673], ["Se", 0.9928, 0.6632, 0.0079], ["Se", 0.9921, 0.6631, 0.126], ["Mo", 0.1598, 0.1621, 0.0661], ["Se", 0.8272, 0.8294, 0.0066], ["Se", 0.8243, 0.8299, 0.1252], ["Mo", 0.3247, 0.4952, 0.0657], ["Se", 0.9932, 0.163, 0.0067], ["Se", 0.9912, 0.1617, 0.1238], ["Mo", 0.4926, 0.8294, 0.0664], ["Se", 0.1586, 0.4968, 0.007], ["Se", 0.1592, 0.4947, 0.1254], ["Mo", 0.4936, 0.33, 0.0664], ["Se", 0.1597, 0.9953, 0.0077], ["Se", 0.1587, 0.9968, 0.1259], ["Mo", 0.6604, 0.6632, 0.0658], ["Se", 0.3266, 0.3285, 0.0068], ["Se", 0.326, 0.3297, 0.1249], ["Mo", 0.8251, 0.9949, 0.0655], ["Se", 0.4921, 0.6627, 0.0072], ["Se", 0.4916, 0.6604, 0.1237], ["Mo", 0.6603, 0.164, 0.0662], ["Se", 0.323, 0.8286, 0.0091], ["Se", 0.3265, 0.8288, 0.1259], ["Mo", 0.826, 0.4962, 0.0667], ["Se", 0.4919, 0.1621, 0.0076], ["Se", 0.494, 0.1633, 0.1251], ["Mo", 0.992, 0.8297, 0.0669], ["Se", 0.6599, 0.4957, 0.0071], ["Se", 0.6593, 0.4972, 0.1255], ["Mo", 0.9924, 0.3301, 0.0659], ["Se", 0.658, 0.9963, 0.0072], ["Se", 0.6609, 0.9978, 0.1243], ["N", 0.7198, 0.1337, 0.3696], ["O", 0.5335, 0.1283, 0.3071], ["O", 0.7339, 0.7667, 0.6552], ["O", 0.644, 0.3285, 0.6194], ["Ba", 0.9373, 0.9631, 0.5919], ["O", 0.4923, 0.108, 0.6674], ["O", 0.0507, 0.8342, 0.6408], ["Si", 0.6809, 0.0359, 0.829], ["N", 0.5623, 0.0276, 0.4737], ["O", 0.0233, 0.6219, 0.7122], ["Ba", 0.2956, 0.6026, 0.5631], ["N", 0.7985, 0.9461, 0.4536], ["O", 0.9828, 0.7346, 0.5555], ["Si", 0.8207, 0.2603, 0.405], ["O", 0.437, 0.1914, 0.8734], ["Si", 0.628, 0.1113, 0.5239], ["N", 0.0221, 0.2495, 0.3167], ["O", 0.0453, 0.4157, 0.6873], ["O", 0.0517, 0.7389, 0.4095], ["N", 0.2185, 0.444, 0.7742], ["Si", 0.5903, 0.6097, 0.8453], ["N", 0.4616, 0.3418, 0.5589], ["O", 0.6841, 0.0288, 0.281], ["Si", 0.8637, 0.0881, 0.4842], ["O", 0.6029, 0.4443, 0.2723], ["Si", 0.9564, 0.7659, 0.3735], ["Si", 0.4355, 0.6262, 0.4562], ["O", 0.1227, 0.6267, 0.7948], ["N", 0.3785, 0.7295, 0.4763], ["Si", 0.5304, 0.21, 0.8259], ["Si", 0.2981, 0.1413, 0.8403], ["Si", 0.62, 0.3669, 0.5657], ["Si", 0.2224, 0.5716, 0.8013], ["Ba", 0.1219, 0.9723, 0.4545], ["O", 0.1201, 0.3853, 0.5253], ["Ba", 0.8018, 0.5856, 0.6688], ["O", 0.3901, 0.1355, 0.7922], ["O", 0.5609, 0.708, 0.8765], ["Si", 0.4167, 0.8884, 0.4808], ["O", 0.2744, 0.2782, 0.4908], ["Ba", 0.1516, 0.285, 0.4034], ["Ba", 0.7818, 0.2216, 0.7291], ["O", 0.6294, 0.3693, 0.8163], ["Si", 0.4172, 0.7462, 0.6742], ["O", 0.8941, 0.2159, 0.4479], ["Si", 0.0164, 0.6634, 0.7675], ["O", 0.4677, 0.5137, 0.8126], ["O", 0.6242, 0.1426, 0.8198], ["O", 0.2685, 0.4192, 0.6779], ["Si", 0.5825, 0.6842, 0.6705], ["N", 0.3002, 0.9246, 0.502], ["Si", 0.117, 0.2363, 0.2763], ["N", 0.3924, 0.4571, 0.3182], ["O", 0.2723, 0.987, 0.3023], ["Si", 0.7525, 0.7875, 0.4546], ["Si", 0.3399, 0.9711, 0.5594], ["Ba", 0.3023, 0.6652, 0.3411], ["O", 0.5383, 0.5277, 0.6822], ["Ba", 0.805, 0.9588, 0.3531], ["Ba", 0.9122, 0.3187, 0.5864], ["Ba", 0.4088, 0.2136, 0.2383], ["Ba", 0.9228, 0.9235, 0.8339], ["O", 0.8651, 0.5461, 0.7826], ["N", 0.0083, 0.1129, 0.5103], ["O", 0.8272, 0.7478, 0.4121], ["O", 0.7196, 0.1138, 0.6418], ["N", 0.3923, 0.267, 0.6543], ["O", 0.0468, 0.8131, 0.7698], ["Ba", 0.4931, 0.1474, 0.4082], ["O", 0.5427, 0.8872, 0.8248], ["Si", 0.8355, 0.6398, 0.5299], ["O", 0.3888, 0.9126, 0.3674], ["O", 0.791, 0.7416, 0.5074], ["Si", 0.7015, 0.3891, 0.4743], ["N", 0.1753, 0.1338, 0.283], ["Si", 0.5432, 0.268, 0.666], ["O", 0.4669, 0.6772, 0.6322], ["O", 0.5933, 0.6895, 0.4391], ["Ba", 0.2291, 0.001, 0.7093], ["Si", 0.5629, 0.8706, 0.2742], ["Si", 0.1791, 0.0441, 0.3312], ["O", 0.6363, 0.3462, 0.7096], ["O", 0.3692, 0.3378, 0.743], ["N", 0.7512, 0.3489, 0.4257], ["O", 0.4421, 0.8443, 0.9095], ["O", 0.9657, 0.3784, 0.3788], ["O", 0.3356, 0.5322, 0.4145], ["Si", 0.3287, 0.3888, 0.7907], ["O", 0.8521, 0.4807, 0.8716], ["O", 0.3256, 0.6498, 0.8427], ["N", 0.7547, 0.0457, 0.8834], ["O", 0.8407, 0.5395, 0.4909], ["N", 0.7402, 0.6343, 0.8441], ["Si", 0.5612, 0.0408, 0.6319], ["Si", 0.1442, 0.2554, 0.5294], ["O", 0.7891, 0.0593, 0.7892], ["O", 0.4198, 0.8769, 0.276], ["O", 0.4663, 0.8938, 0.6567], ["O", 0.1336, 0.3007, 0.2232], ["Si", 0.7687, 0.5066, 0.8301], ["N", 0.033, 0.9274, 0.3558], ["Si", 0.4016, 0.9727, 0.3155], ["N", 0.1854, 0.2362, 0.5861], ["O", 0.7725, 0.1083, 0.5302], ["Ba", 0.8778, 0.5413, 0.2559], ["O", 0.4314, 0.5319, 0.5032], ["N", 0.0473, 0.5897, 0.619], ["Si", 0.9682, 0.3651, 0.3172], ["O", 0.8702, 0.6514, 0.3347], ["O", 0.2589, 0.6677, 0.6856], ["N", 0.2985, 0.4018, 0.2964], ["O", 0.0737, 0.5164, 0.2997], ["Si", 0.0972, 0.5745, 0.6734], ["O", 0.2718, 0.2689, 0.8291], ["O", 0.2443, 0.8283, 0.5896], ["O", 0.5178, 0.7369, 0.7137], ["O", 0.2974, 0.0755, 0.5835], ["O", 0.5657, 0.7784, 0.3164], ["Si", 0.6977, 0.1609, 0.3122], ["N", 0.5136, 0.0337, 0.573], ["N", 0.6786, 0.2892, 0.5269], ["Si", 0.1241, 0.3317, 0.7108], ["O", 0.1601, 0.015, 0.8519], ["Ba", 0.636, 0.5157, 0.3686], ["O", 0.7285, 0.5345, 0.5692], ["N", 0.5604, 0.3999, 0.4664], ["N", 0.5603, 0.8025, 0.2205], ["Si", 0.465, 0.7743, 0.8646], ["Si", 0.3909, 0.3907, 0.6878], ["Si", 0.0823, 0.748, 0.6027], ["Si", 0.4373, 0.3888, 0.5017], ["N", 0.814, 0.312, 0.2917], ["Si", 0.3259, 0.231, 0.5944], ["Ba", 0.059, 0.5568, 0.4497], ["O", 0.2677, 0.142, 0.3765], ["H", 0.6324, 0.7794, 0.2128], ["H", 0.0758, 0.2447, 0.1977], ["H", 0.5888, 0.5137, 0.2586], ["H", 0.5474, 0.8477, 0.1916], ["H", 0.3995, 0.8011, 0.9395], ["H", 0.8359, 0.4943, 0.9044], ["H", 0.8325, 0.1388, 0.8918], ["H", 0.6965, 0.0123, 0.9133]]}, "structure_after_r2scan": {"lattice_angstrom": [[11.46, 0.0, 0.0], [-5.73, 9.924, 0.0], [0.0, 0.0, 28.031]], "sites_fractional": [["Mo", 0.1426, 0.6425, 0.0645], ["Se", 0.8122, 0.3155, 0.004], ["Se", 0.813, 0.3157, 0.1232], ["Mo", 0.3133, 0.9836, 0.0643], ["Se", 0.9788, 0.648, 0.0049], ["Se", 0.9773, 0.647, 0.1234], ["Mo", 0.1461, 0.1472, 0.0634], ["Se", 0.8129, 0.8136, 0.0034], ["Se", 0.8105, 0.8123, 0.1236], ["Mo", 0.3088, 0.4798, 0.0631], ["Se", 0.9784, 0.1478, 0.0046], ["Se", 0.978, 0.1475, 0.1217], ["Mo", 0.4789, 0.814, 0.064], ["Se", 0.1448, 0.4813, 0.0036], ["Se", 0.1453, 0.4793, 0.1238], ["Mo", 0.4806, 0.3123, 0.0629], ["Se", 0.1453, 0.9802, 0.0047], ["Se", 0.145, 0.9816, 0.1232], ["Mo", 0.6481, 0.6481, 0.063], ["Se", 0.3127, 0.314, 0.004], ["Se", 0.3144, 0.3145, 0.122], ["Mo", 0.8126, 0.9767, 0.0634], ["Se", 0.4786, 0.6473, 0.0043], ["Se", 0.4781, 0.6442, 0.1214], ["Mo", 0.6443, 0.1518, 0.0635], ["Se", 0.3086, 0.8125, 0.0068], ["Se", 0.3114, 0.8135, 0.1231], ["Mo", 0.8114, 0.4804, 0.0636], ["Se", 0.4775, 0.1459, 0.0035], ["Se", 0.4787, 0.1484, 0.1237], ["Mo", 0.9766, 0.8142, 0.0641], ["Se", 0.646, 0.4806, 0.0036], ["Se", 0.6451, 0.4806, 0.1228], ["Mo", 0.98, 0.3179, 0.0635], ["Se", 0.646, 0.9824, 0.0056], ["Se", 0.6479, 0.985, 0.1216], ["N", 0.7243, 0.1423, 0.3701], ["O", 0.533, 0.1327, 0.309], ["O", 0.7515, 0.7646, 0.6578], ["O", 0.6453, 0.3316, 0.6211], ["Ba", 0.9552, 0.9808, 0.6011], ["O", 0.4894, 0.1039, 0.6662], ["O", 0.057, 0.845, 0.6424], ["Si", 0.6811, 0.0282, 0.8296], ["N", 0.5658, 0.034, 0.4744], ["O", 0.0653, 0.6637, 0.7141], ["Ba", 0.3007, 0.6097, 0.5671], ["N", 0.8055, 0.9554, 0.4551], ["O", 0.9849, 0.7458, 0.5565], ["Si", 0.8274, 0.2681, 0.4057], ["O", 0.4452, 0.1973, 0.8717], ["Si", 0.6307, 0.1197, 0.5246], ["N", 0.022, 0.2583, 0.3145], ["O", 0.0553, 0.4361, 0.6911], ["O", 0.0501, 0.7438, 0.414], ["N", 0.2235, 0.4508, 0.7699], ["Si", 0.5888, 0.6024, 0.8461], ["N", 0.4657, 0.3488, 0.5597], ["O", 0.686, 0.0379, 0.2808], ["Si", 0.8689, 0.0973, 0.4859], ["O", 0.6113, 0.4604, 0.2715], ["Si", 0.9557, 0.7704, 0.3774], ["Si", 0.437, 0.6322, 0.4584], ["O", 0.1069, 0.5997, 0.8001], ["N", 0.3812, 0.7349, 0.4791], ["Si", 0.5305, 0.2041, 0.8233], ["Si", 0.3037, 0.1503, 0.8404], ["Si", 0.6237, 0.3743, 0.5679], ["Si", 0.2625, 0.6267, 0.7839], ["Ba", 0.1228, 0.9807, 0.4577], ["O", 0.1245, 0.3958, 0.527], ["Ba", 0.81, 0.5807, 0.6782], ["O", 0.3875, 0.1313, 0.7917], ["O", 0.5588, 0.6953, 0.8806], ["Si", 0.42, 0.8942, 0.4814], ["O", 0.2772, 0.2864, 0.4916], ["Ba", 0.1604, 0.2913, 0.4], ["Ba", 0.7999, 0.232, 0.7343], ["O", 0.6337, 0.3596, 0.8101], ["Si", 0.4332, 0.7476, 0.6733], ["O", 0.9034, 0.2226, 0.4475], ["Si", 0.0279, 0.6607, 0.7723], ["O", 0.4717, 0.5219, 0.8095], ["O", 0.6147, 0.1266, 0.8181], ["O", 0.2756, 0.4256, 0.6771], ["Si", 0.5965, 0.6824, 0.6692], ["N", 0.3041, 0.9311, 0.5024], ["Si", 0.1284, 0.248, 0.2782], ["N", 0.3834, 0.4432, 0.3206], ["O", 0.2708, 0.986, 0.3057], ["Si", 0.7542, 0.7952, 0.4569], ["Si", 0.3425, 0.976, 0.56], ["Ba", 0.3106, 0.6633, 0.3384], ["O", 0.5464, 0.5247, 0.6808], ["Ba", 0.8115, 0.9696, 0.3536], ["Ba", 0.9188, 0.3226, 0.5902], ["Ba", 0.4082, 0.2282, 0.2439], ["Ba", 0.9292, 0.9046, 0.8357], ["O", 0.8646, 0.5438, 0.7752], ["N", 0.0105, 0.1218, 0.514], ["O", 0.8257, 0.7538, 0.4144], ["O", 0.7273, 0.1267, 0.6418], ["N", 0.3952, 0.2685, 0.6544], ["O", 0.0469, 0.8073, 0.7788], ["Ba", 0.5007, 0.1576, 0.4091], ["O", 0.5566, 0.8743, 0.8246], ["Si", 0.8364, 0.6471, 0.5322], ["O", 0.3945, 0.9155, 0.3696], ["O", 0.7877, 0.7453, 0.5093], ["Si", 0.7065, 0.3979, 0.4757], ["N", 0.1802, 0.1422, 0.2903], ["Si", 0.5419, 0.2646, 0.6671], ["O", 0.4902, 0.6855, 0.6296], ["O", 0.5951, 0.7007, 0.4409], ["Ba", 0.2368, 0.9635, 0.7166], ["Si", 0.5672, 0.8789, 0.2744], ["Si", 0.1808, 0.0456, 0.3355], ["O", 0.6371, 0.335, 0.711], ["O", 0.3748, 0.341, 0.743], ["N", 0.7602, 0.3552, 0.4289], ["O", 0.4507, 0.8418, 0.9079], ["O", 0.9704, 0.3858, 0.3786], ["O", 0.3395, 0.5392, 0.416], ["Si", 0.3288, 0.3967, 0.7891], ["O", 0.8536, 0.4669, 0.8634], ["O", 0.327, 0.6438, 0.8404], ["N", 0.743, 0.0431, 0.8862], ["O", 0.8439, 0.5483, 0.4929], ["N", 0.7382, 0.6217, 0.8426], ["Si", 0.568, 0.0453, 0.6323], ["Si", 0.1488, 0.2655, 0.5308], ["O", 0.796, 0.0626, 0.7914], ["O", 0.4226, 0.882, 0.2777], ["O", 0.4907, 0.8991, 0.658], ["O", 0.1463, 0.2925, 0.2218], ["Si", 0.7697, 0.4998, 0.824], ["N", 0.0323, 0.9318, 0.3596], ["Si", 0.403, 0.9756, 0.3178], ["N", 0.1917, 0.2464, 0.5871], ["O", 0.7763, 0.1193, 0.5306], ["Ba", 0.8821, 0.5571, 0.2589], ["O", 0.436, 0.539, 0.5049], ["N", 0.0379, 0.5951, 0.6212], ["Si", 0.9694, 0.3738, 0.3168], ["O", 0.8689, 0.6567, 0.3383], ["O", 0.2727, 0.6708, 0.6669], ["N", 0.2938, 0.4224, 0.2953], ["O", 0.0732, 0.5264, 0.2999], ["Si", 0.1092, 0.5909, 0.6733], ["O", 0.2836, 0.2799, 0.8292], ["O", 0.2437, 0.8331, 0.59], ["O", 0.5308, 0.733, 0.7123], ["O", 0.2984, 0.0811, 0.5819], ["O", 0.5783, 0.7893, 0.3161], ["Si", 0.6989, 0.1687, 0.3128], ["N", 0.5165, 0.0374, 0.5736], ["N", 0.68, 0.2966, 0.5284], ["Si", 0.1401, 0.3576, 0.7162], ["O", 0.1673, 0.0251, 0.8546], ["Ba", 0.6283, 0.5347, 0.3684], ["O", 0.7321, 0.5412, 0.5716], ["N", 0.5638, 0.4068, 0.4668], ["N", 0.5545, 0.8054, 0.2211], ["Si", 0.4629, 0.7607, 0.863], ["Si", 0.3937, 0.3916, 0.6881], ["Si", 0.0815, 0.7549, 0.6041], ["Si", 0.4411, 0.3954, 0.5029], ["N", 0.813, 0.3213, 0.2932], ["Si", 0.3299, 0.2367, 0.5953], ["Ba", 0.0615, 0.5597, 0.4506], ["O", 0.2708, 0.1377, 0.3818], ["H", 0.6165, 0.7715, 0.2107], ["H", 0.0738, 0.2398, 0.1996], ["H", 0.5887, 0.527, 0.2605], ["H", 0.5202, 0.8328, 0.1925], ["H", 0.373, 0.8011, 0.9291], ["H", 0.8449, 0.4833, 0.8965], ["H", 0.8154, 0.1345, 0.8981], ["H", 0.6732, 0.9957, 0.9121]]}, "definitions": "The barrier for holes is the channel's valence edge less the insulator's, and that for electrons is the insulator's conduction edge less the channel's. By our own rule, the glass's valence edge passes over one filled level for every 20 anions, which in oxides usually puts it 0.2 to 0.7 eV under the highest, and with nitrogen can put it further. Its conduction edge passes over up to as many empty levels that are spread over fewer than ten atoms.", "run_times": ["r²SCAN and HSE06 on the channel in our DFT code, 2 runs (3 to 12 atoms): 10 to 58 s each on 16 vCPUs (AMD EPYC).", "melt, quench and vibrations of the glass with PET-MAD, 6 runs (114 atoms): 2,363 to 2,524 s each on 4 vCPUs (AMD EPYC).", "r²SCAN relaxation of the glass in our DFT code, 6 runs (114 atoms): 222 to 1,171 s each on 16 vCPUs (AMD EPYC, Intel Xeon).", "levels of the glass in our DFT code, once with HSE06 and twice with dielectric-dependent PBE0, 6 runs (114 atoms): 201 to 452 s each on 16 vCPUs (AMD EPYC).", "melt and quench of the film with PET-MAD, 16 runs (143 atoms): 2,017 to 3,082 s each on 4 vCPUs (AMD EPYC).", "relaxation of the sheet on the film with PET-MAD and D3, 16 runs (179 atoms): 481 to 896 s each on 4 vCPUs (AMD EPYC).", "r²SCAN+rVV10 relaxation of the stack in our DFT code, 16 runs (179 atoms): 82 to 290 s each on 16 vCPUs (AMD EPYC, Intel Xeon)."]}